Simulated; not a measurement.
{"title": "H₂O breaking the Si–N back bond of (*N)₂SiF₂, on amorphous Si₃N₄ with 4.3 F and 4.3 NH per nm² (after 1 HF), at site 1", "sort": "cleavage of a back bond", "process": "chemical etching, by neutral molecules or atoms in a vacuum, with no ions, light or solvent", "equation": "(*N)₂SiF₂ + H₂O(g) → (*N)SiF₂(OH) + *NH", "notation": "A star marks an atom that is bound to the rest of the solid, a dot a dangling bond, and (g) one molecule or atom in the gas.", "surface": "amorphous Si₃N₄ with 4.3 F and 4.3 NH per nm². The surface had already been through (*N)₃SiF + HF(g) → (*N)₂SiF₂ + *NH. Each earlier step gave the lowest such product that a search found, whatever its barrier. The values are those of this slab's site 1 alone, and a glass's other sites can differ widely, even with the same formula.", "molecules": ["H₂O, water"], "series": [{"series": "A molecule breaks one of a surface atom's bonds (the proton's relay: none; the surface: amorphous Si₃N₄ with 4.3 F and 4.3 NH per nm²; the site: 1; the bond: to *N (a back bond); the atom's end groups: F₂; the atom's bonds to the solid: 2; the earlier steps: 1 × HF)", "what_changes": "the etchant", "here": "H₂O"}, {"series": "A molecule breaks one of a surface atom's bonds (the etchant: H₂O; the proton's relay: none; the atom's end groups: F₂; the atom's bonds to the solid: 2; the earlier steps: 1 × HF; the kind of bond: one to the solid)", "what_changes": "the surface and its site, and where an atom has unlike bonds the one that breaks", "here": "amorphous Si₃N₄ with 4.3 F and 4.3 NH per nm²; site 1; (*N)₂SiF₂; bond to *N (a back bond)"}, {"series": "A molecule breaks one of a surface atom's bonds (the etchant: H₂O; the proton's relay: none; the surface: amorphous Si₃N₄ with 4.3 F and 4.3 NH per nm²; the site: 1; the atom's end groups at first: F; the kind of bond: one to the solid; the earlier steps' gas: HF)", "what_changes": "the number of earlier steps on that atom", "here": "1, (*N)₂SiF₂, bond to *N (a back bond)"}], "method": {"slab": "The slab was cut from a glass that learned NEP potentials quenched from the melt, and that r²SCAN+rVV10 relaxed to zero stress. Its lower part is held, and the cut bonds there are capped with H. The learned PET-MAD-S 1.6 annealed both the glass and the slab's top, and r²SCAN+rVV10 then chose among several forms. For this record DFT relaxed all but the 39 held atoms of the slab's 97 (Si₃₁N₄₁H₁₉F₆), in a periodic cell of 10.73 by 10.87 Å at 87° (1.16 nm²) that is 25 Å high.", "dft": "Plane-wave PAW DFT, with a cutoff of 570 eV (around which the plane waves fade out), the Γ point alone, Gaussian smearing of 0.01 eV and a dipole correction. Each gas is one molecule in a box, at the same cutoff. Structures were converged on r²SCAN+rVV10's own forces, to 0.03 eV/Å unless a doubt says otherwise, by our optimiser, in which a learned potential only chooses the next point. Each energy is then a single point with a search for lower electronic states, magnetic ones included. The values in HSE06-D3(BJ), rev-vdW-DF2, RPBE and ωB97M-V are such single points on r²SCAN+rVV10's structures, and not those methods' own minima or saddles. RPBE has no dispersion term, so can put a state that dispersion binds, as it does a large adsorbed molecule, far too high.", "search": "Paths were searched with the potential PET-MAD (PET-MAD-S 1.6, learned from r²SCAN without spin), with D3(BJ) added. From 2 choices of reacting atoms it relaxed 141 poses with the bonds half made, tried to climb from 18 of them to saddles, and drove the bonds from 10 other starts, and found 26 paths, repeats included. 5 of the lowest paths were then tried in DFT. The record gives one that runs downhill from the gas if there is one, and otherwise the lowest, preferring those without side reactions. Each saddle has a negative curvature in DFT, and was followed down on both sides. A lower path, or another reaction altogether, may exist. Any barrier between the gas and the path's start wasn't searched for in DFT. Beside those counts, a second search from 40 new starts, with another learned potential, offered DFT two further paths. The path that is given came from it. The lowest product was also sought by a second search, from new starts.", "zero_point_terms": "They are harmonic, from the vibrations of 10 atoms at and around the reacting bonds, with all the others held.", "warnings": "The optimiser's points go through the program's interface for dynamics, which can warn of a trajectory's energy whenever the search jumps to an unrelated structure. A real change of electronic state at a given structure shows against its single point, and is then listed as a doubt."}, "known_errors": ["Where 17 saddles from the same search were set against experiments, mostly for small molecules on silicon and metals, r²SCAN+rVV10's energy from the gas was off by 0.38 eV on average (70% of their mean size), and too low in 16. Against seven measured activation energies of eliminations from silanes, halodisilanes and germanes in the gas, r²SCAN+rVV10 with zero-point terms was off by 0.18 eV on average (8%), and missed our mark on the changes between like reactions (0.28 eV off, or about 100% of their mean size). On those molecules ωB97M-V (7%) and CCSD(T) (5%) met our marks. The highest step of one atom's removal didn't predict the measured activation energies of eight whole etches of Si and SiO₂, and missed our mark. Three of those, all by halogens or their atoms, had a stage for which no path to a stable product was found, and the other five were off by 0.8 eV on average (about 80%).", "In a random 44 steps with a whole barrier, a harder search from another seed moved that by a mean 0.04 eV (3%), and lowered no highest saddle by over 0.05 eV, but in two it found only a barrier 0.3 or 0.5 eV (5 or 48%) higher. Of eight with a partial or stray path, it lowered one by 1.05 eV (75% of those barriers' mean). Of 11 with no barrier, it gave a saddle in one. ", "Energies are electronic ones, extrapolated to no smearing, with no zero-point, thermal or entropy terms and no spin–orbit coupling. They hold for this slab and coverage, and the slab's size wasn't varied for this case.", "A surface that earlier steps prepared may not be in its lowest form. "], "doubts": ["This is one patch of 1.2 nm² of one glass, whose sites differ from each other and from other patches'. Its top has tetrahedra that share an edge, which may be unusually reactive."], "reacting_bonds": {"mechanism_searched": "The reacting Si atom gains OH, and the N atom from which it parts gains H.", "site_and_mechanism": "directly", "bonds_to_form": ["Si71–O98", "N70–H99"], "bonds_to_break": ["O98–H99", "Si71–N70"]}, "outcome": "One saddle was found on the path.", "values": [{"quantity": "barrier", "definition": "The energy of the saddle less that of the path's start.", "eV": {"r²SCAN+rVV10": 1.45, "HSE06-D3(BJ)": 1.51, "rev-vdW-DF2": 1.41, "RPBE": 1.53, "ωB97M-V": 1.61}, "agreement": "The slab's 4 methods with dispersion span 0.20 eV, or 14% of r²SCAN+rVV10's value.", "zero_point_term_to_add_eV": {"r²SCAN+rVV10": -0.08}}, {"quantity": "saddle's energy from the gas", "definition": "The energy of the saddle less that of the reactants apart. It's negative where the saddle lies below the gas's level.", "eV": {"r²SCAN+rVV10": 0.92, "HSE06-D3(BJ)": 1.03, "rev-vdW-DF2": 0.93, "RPBE": 1.38, "ωB97M-V": 1.09}, "agreement": "The slab's 4 methods with dispersion agree on the sign, and span 0.17 eV, or 18% of r²SCAN+rVV10's value. RPBE, without dispersion, has the same sign as r²SCAN+rVV10.", "zero_point_term_to_add_eV": {"r²SCAN+rVV10": -0.01}}, {"quantity": "reverse barrier", "definition": "The energy of the saddle less that of the path's end.", "eV": {"r²SCAN+rVV10": 1.68, "HSE06-D3(BJ)": 1.66, "rev-vdW-DF2": 1.54, "RPBE": 1.64, "ωB97M-V": 1.8}, "agreement": "The slab's 4 methods with dispersion span 0.26 eV, or 15% of r²SCAN+rVV10's value.", "zero_point_term_to_add_eV": {"r²SCAN+rVV10": -0.12}}, {"quantity": "adsorption energy", "definition": "The energy of the path's start less that of the reactants apart. It's negative where the gas binds, before it reacts. Only places near the reacting sites were searched.", "eV": {"HSE06-D3(BJ)": -0.48, "rev-vdW-DF2": -0.47, "RPBE": -0.16, "ωB97M-V": -0.52}, "zero_point_term_to_add_eV": {"r²SCAN+rVV10": 0.07}}, {"quantity": "reaction energy", "definition": "The energy of the path's end less that of the reactants apart. It's negative where the step releases energy. The product is the minimum in which this path ends, and may not be the lowest.", "eV": {"r²SCAN+rVV10": -0.76, "HSE06-D3(BJ)": -0.64, "rev-vdW-DF2": -0.61, "RPBE": -0.26, "ωB97M-V": -0.71}, "agreement": "The slab's 4 methods with dispersion agree on the sign, and span 0.15 eV, or 20% of r²SCAN+rVV10's value. RPBE, without dispersion, has the same sign as r²SCAN+rVV10.", "zero_point_term_to_add_eV": {"r²SCAN+rVV10": 0.11}}, {"quantity": "reaction energy to the lowest product found", "definition": "The same equation's energy, to the lowest product of a separate search over sites and conformers, which a learned potential proposed and DFT relaxed. No path to that product was calculated. This case's series take this value. Its route or site: directly. In it N66 is bonded to H99, Si63 and Si51; Si71 is bonded to F96, F95, O98 and N70; O98 is bonded to H100 and Si71; H99 is bonded to N66.", "eV": {"r²SCAN+rVV10": -1.27, "HSE06-D3(BJ)": -1.22, "rev-vdW-DF2": -1.16, "RPBE": -0.99, "ωB97M-V": -1.21}, "agreement": "The slab's 4 methods with dispersion agree on the sign, and span 0.11 eV, or 9% of r²SCAN+rVV10's value. RPBE, without dispersion, has the same sign as r²SCAN+rVV10."}], "rate_constants": {"about": "log₁₀ of rates in s⁻¹ over one saddle at one site, by harmonic transition-state theory. Each takes its method's energies, and r²SCAN+rVV10's quantum vibrations of the atoms that the zero-point terms cover, with those under 50 cm⁻¹ raised to that. The spread is that of the methods with dispersion. It isn't the whole error, since tunnelling, other paths, anharmonic motion and the other atoms' entropy are left out. None is given where a barrier is too low for the theory, or from a molecule that the method binds by under 3kT. They haven't been checked against measurements, and aren't rates of growth or etching.", "tables": [{"of": "From the gas over the saddle. It's for a free site and an ideal gas at 1 Torr, and holds while adsorbed molecules mostly desorb again. None is given where they would mostly fill the site.", "rates": [{"celsius": 25, "log10_per_second": {"r²SCAN+rVV10": -13.0, "HSE06-D3(BJ)": -14.8, "rev-vdW-DF2": -13.2, "RPBE": -20.7, "ωB97M-V": -15.8}, "spread_in_decades": 2.8}, {"celsius": 250, "log10_per_second": {"r²SCAN+rVV10": -6.6, "HSE06-D3(BJ)": -7.6, "rev-vdW-DF2": -6.7, "RPBE": -11.0, "ωB97M-V": -8.2}, "spread_in_decades": 1.6}, {"celsius": 600, "log10_per_second": {"r²SCAN+rVV10": -3.0, "HSE06-D3(BJ)": -3.6, "rev-vdW-DF2": -3.1, "RPBE": -5.7, "ωB97M-V": -4.0}, "spread_in_decades": 1.0}]}, {"of": "From the path's start over the saddle. The molecule can desorb instead, so this doesn't rank gases by how readily they react.", "rates": [{"celsius": 25, "log10_per_second": {"r²SCAN+rVV10": -11.3, "HSE06-D3(BJ)": -12.4, "rev-vdW-DF2": -10.6, "RPBE": -12.8, "ωB97M-V": -14.0}, "spread_in_decades": 3.4}, {"celsius": 250, "log10_per_second": {"r²SCAN+rVV10": -1.6, "HSE06-D3(BJ)": -2.2, "rev-vdW-DF2": -1.2, "RPBE": null, "ωB97M-V": -3.1}, "spread_in_decades": 1.9}, {"celsius": 600, "log10_per_second": {"r²SCAN+rVV10": 3.6, "HSE06-D3(BJ)": 3.2, "rev-vdW-DF2": 3.8, "RPBE": null, "ωB97M-V": 2.6}, "spread_in_decades": 1.2}]}, {"of": "Backwards from the path's end over the saddle.", "rates": [{"celsius": 25, "log10_per_second": {"r²SCAN+rVV10": -13.9, "HSE06-D3(BJ)": -13.7, "rev-vdW-DF2": -11.6, "RPBE": -13.3, "ωB97M-V": -16.0}, "spread_in_decades": 4.4}, {"celsius": 250, "log10_per_second": {"r²SCAN+rVV10": -2.6, "HSE06-D3(BJ)": -2.4, "rev-vdW-DF2": -1.2, "RPBE": -2.2, "ωB97M-V": -3.7}, "spread_in_decades": 2.5}, {"celsius": 600, "log10_per_second": {"r²SCAN+rVV10": 3.5, "HSE06-D3(BJ)": 3.6, "rev-vdW-DF2": 4.3, "RPBE": 3.7, "ωB97M-V": 2.8}, "spread_in_decades": 1.5}]}]}, "states": {"about": "All of these are r²SCAN+rVV10's, unless a key names another method. An atom's number is its place in the cell, and a bonded neighbour is any atom within about 1.3 times the sum of the covalent radii, which at a saddle can be a mere contact. Energies count from the surface before the step, with any arriving gas far away. An imaginary wavenumber is from DFT's curvature along a direction that the optimiser's model gave, so its size is a lower limit. Stiff vibrations are the harmonic ones above 1300 cm⁻¹, of the atoms around the reacting bonds alone. A slab's gap and edges are those of the whole thin slab at its k-points, surface states and underside included, so they aren't the material's own. Where a molecule has no bound empty level, its LUMO is a state of its box. The dipole is the whole cell's, and is positive where its positive end is on top.", "in_order": [{"state": "the surface before the step", "is": "a minimum", "lengths_Å": {"Si71–N70": 1.73}, "bonded_neighbours_Å": {"N70": "Si71 1.73, Si69 1.74, Si60 1.77", "Si71": "F95 1.58, F96 1.58, N70 1.73, N66 1.74"}, "bader_charges_e": {"N70": -2.4, "Si71": 3.3}, "gap_eV": {"r²SCAN+rVV10": 4.2, "HSE06-D3(BJ)": 5.08}, "band_edges_from_the_vacuum_eV": {"r²SCAN+rVV10": {"highest_filled": -6.28, "lowest_empty": -2.08}, "HSE06-D3(BJ)": {"highest_filled": -6.96, "lowest_empty": -1.88}}, "dipole_e_Å": -0.65}, {"state": "the arriving gas", "is": "a molecule of H₂O", "lengths_Å": {"O98–H99": 0.96}, "stiff_vibrations_per_cm": [1643, 3811, 3912], "bonded_neighbours_Å": {"O98": "H99 0.96, H100 0.96", "H99": "O98 0.96"}, "bader_charges_e": {"O98": -1.14, "H99": 0.57}, "homo_lumo_gap_eV": {"r²SCAN+rVV10": 7.22, "HSE06-D3(BJ)": 7.97}}, {"state": "the path's start", "is": "a minimum", "lengths_Å": {"Si71–O98": 3.87, "N70–H99": 2.96, "O98–H99": 0.97, "Si71–N70": 1.72}, "stiff_vibrations_per_cm": [1654, 3733, 3873], "bonded_neighbours_Å": {"N70": "Si71 1.72, Si69 1.74, Si60 1.77", "Si71": "F96 1.58, F95 1.60, N70 1.72, N66 1.73", "O98": "H100 0.96, H99 0.97", "H99": "O98 0.97"}, "bader_charges_e": {"N70": -2.4, "Si71": 3.3, "O98": -1.18, "H99": 0.61, "sum over the atoms from the gas": 0.01}, "gap_eV": {"r²SCAN+rVV10": 4.18, "HSE06-D3(BJ)": 5.06}, "dipole_e_Å": -0.35}, {"state": "the saddle", "is": "a saddle", "energy_eV": 0.92, "lengths_Å": {"Si71–O98": 1.88, "N70–H99": 1.26, "O98–H99": 1.25, "Si71–N70": 1.91}, "angles_deg": {"H99–O98–Si71": 76, "N70–Si71–O98": 74, "O98–H99–N70": 132, "Si71–N70–H99": 75}, "imaginary_wavenumber_per_cm": 1085, "stiff_vibrations_per_cm": [1360, 1811, 3824], "bonded_neighbours_Å": {"N70": "H99 1.26, Si69 1.78, Si60 1.80, Si71 1.91", "Si71": "F96 1.60, F95 1.61, N66 1.82, N70 1.91, O98 1.88", "O98": "H100 0.96, H99 1.25, Si71 1.88", "H99": "O98 1.25, N70 1.26"}, "bader_charges_e": {"N70": -2.25, "Si71": 3.29, "O98": -1.3, "H99": 0.56, "sum over the atoms from the gas": -0.15}, "gap_eV": {"r²SCAN+rVV10": 4.18, "HSE06-D3(BJ)": 5.06}, "dipole_e_Å": -0.4}, {"state": "the path's end", "is": "a minimum", "energy_eV": -0.76, "lengths_Å": {"Si71–O98": 1.62, "N70–H99": 1.01, "O98–H99": 2.23, "Si71–N70": 3.38}, "stiff_vibrations_per_cm": [3586, 3791], "bonded_neighbours_Å": {"N70": "H99 1.01, Si69 1.70, Si60 1.73", "Si71": "F96 1.57, F95 1.59, O98 1.62, N66 1.73", "O98": "H100 0.96, Si71 1.62", "H99": "N70 1.01"}, "bader_charges_e": {"N70": -2.02, "Si71": 3.33, "O98": -1.45, "H99": 0.43, "sum over the atoms from the gas": -0.39}, "gap_eV": {"r²SCAN+rVV10": 4.19, "HSE06-D3(BJ)": 5.08}, "dipole_e_Å": -0.48}]}, "structures": {"about": "Positions in Å of the reacting groups and the atoms that hold them, with the vacuum along +z. The minima and saddles are r²SCAN+rVV10's. The slab is periodic in its plane, so two bonded atoms may be printed a cell apart.", "the path's start": "Si60 4.51 10.65 12.21; N66 2.91 13.52 12.64; Si69 2.20 9.42 12.90; N70 3.22 10.73 13.43; Si71 2.82 12.34 13.90; F95 3.91 12.72 15.01; F96 1.44 12.41 14.67; O98 6.07 10.66 15.17; H99 5.44 11.38 15.27; H100 6.28 10.38 16.06", "the saddle": "Si60 4.54 10.66 12.19; N66 2.86 13.46 12.60; Si69 2.22 9.42 12.86; N70 3.26 10.73 13.45; Si71 2.85 12.47 14.13; F95 4.10 13.27 14.78; F96 1.35 12.84 14.55; O98 2.95 11.35 15.64; H99 3.38 10.64 14.71; H100 3.58 11.66 16.30", "the path's end": "Si60 4.48 10.63 12.25; N66 3.00 13.77 12.78; Si69 2.20 9.31 12.93; N70 3.26 10.52 13.48; Si71 3.35 13.74 14.47; F95 4.00 15.12 14.91; F96 2.01 13.50 15.25; O98 4.39 12.62 14.99; H99 3.47 10.65 14.46; H100 5.32 12.87 14.93"}, "run_times": ["search for the lowest product with the learned potential PET-MAD and D3(BJ), 2 runs (97 to 100 atoms): 481 to 483 s each on 16 vCPUs (AMD EPYC, Intel Xeon).", "r²SCAN+rVV10 relaxation, with the learned potential PET-MAD choosing the steps, 11 runs (95 to 100 atoms): 46 to 186 s each on 16 vCPUs (AMD EPYC, AMD EPYC 9755, Intel Xeon, Intel Xeon 6975P-C).", "r²SCAN+rVV10 single point, with a search for lower electronic states, 14 runs (95 to 100 atoms): 29 to 112 s each on 16 vCPUs (AMD EPYC, Intel Xeon).", "r²SCAN+rVV10 relaxation of a molecule in the DFT code, with the learned potential PET-MAD choosing the steps, 2 runs (2 to 3 atoms): 11 to 12 s each on 8 vCPUs (AMD EPYC).", "r²SCAN+rVV10 single point of a molecule in the DFT code, with a search for lower electronic states, 2 runs (2 to 3 atoms): 12 to 17 s each on 8 vCPUs (AMD EPYC).", "relaxations with the learned potential PET-MAD and D3(BJ) (97 atoms): 192 s on 8 vCPUs (Intel Xeon).", "search for the step's paths with the learned potential PET-MAD and D3(BJ) (100 atoms): 2,891 s on 16 vCPUs (Intel Xeon).", "starts for a second search with the learned potential PET-MAD and D3(BJ) (100 atoms): 391 s on 8 vCPUs (AMD EPYC).", "searches for saddles and their ends with a learned potential, and not DFT (100 atoms): 106 s on one shared H100.", "single points on a second search's paths with the learned potential PET-MAD and D3(BJ) (100 atoms): 119 s on 4 vCPUs (AMD EPYC).", "r²SCAN+rVV10 search for saddles and their ends in the DFT code, with the learned potential PET-MAD choosing the steps (100 atoms): 759 s on 16 vCPUs (AMD EPYC).", "first guesses at the step's saddles with the learned potential PET-MAD and D3(BJ) (100 atoms): 392 s on 16 vCPUs (Intel Xeon).", "relaxations with a learned potential, and not DFT (100 atoms): 47 s on one shared H100.", "checks of the proposed structures with the learned potential PET-MAD and D3(BJ) (100 atoms): 35 s on 8 vCPUs (AMD EPYC).", "rev-vdW-DF2 single point, with a search for lower electronic states, 2 runs (97 to 100 atoms): 30 to 115 s each on 16 vCPUs (AMD EPYC, Intel Xeon).", "RPBE single point, with a search for lower electronic states, 2 runs (97 to 100 atoms): 24 s each on 16 vCPUs (AMD EPYC, Intel Xeon).", "HSE06-D3(BJ) single point, with a search for lower electronic states, 2 runs (97 to 100 atoms): 162 to 284 s each on 16 vCPUs (AMD EPYC, AMD EPYC 9755).", "ωB97M-V single point, with a search for lower electronic states, 2 runs (97 to 100 atoms): 695 to 922 s each on 16 vCPUs (AMD EPYC 9755, Intel Xeon).", "rev-vdW-DF2 single point of a molecule in the DFT code, with a search for lower electronic states (3 atoms): 13 s on 8 vCPUs (AMD EPYC).", "RPBE single point of a molecule in the DFT code, with a search for lower electronic states (3 atoms): 6 s on 8 vCPUs (AMD EPYC).", "HSE06-D3(BJ) single point of a molecule in the DFT code, with a search for lower electronic states (3 atoms): 12 s on 8 vCPUs (AMD EPYC).", "ωB97M-V single point of a molecule in the DFT code, with a search for lower electronic states (3 atoms): 32 s on 8 vCPUs (AMD EPYC).", "rev-vdW-DF2 single points on 3 structures in the DFT code, with a search for lower electronic states (100 atoms): 96 s on 16 vCPUs (AMD EPYC).", "RPBE single points on 3 structures in the DFT code, with a search for lower electronic states (100 atoms): 57 s on 16 vCPUs (AMD EPYC).", "HSE06-D3(BJ) single points on 3 structures in the DFT code, with a search for lower electronic states (100 atoms): 385 s on 16 vCPUs (AMD EPYC).", "ωB97M-V single points on 3 structures in the DFT code, with a search for lower electronic states (100 atoms): 2,710 s on 16 vCPUs (Intel Xeon).", "r²SCAN+rVV10 force constants by finite differences in the DFT code, 4 runs (97 to 100 atoms): 513 to 893 s each on 16 vCPUs (Intel Xeon).", "r²SCAN+rVV10 force constants by finite differences in the DFT code (3 atoms): 34 s on 8 vCPUs (AMD EPYC)."]}